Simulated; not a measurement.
{"series": "The residual resistivity of Ta (bcc) with H between the sites", "what_changes": "their number", "about": "These values are gathered from the members' own records, and the series may have further members that aren't given here. A pair of members is compared in the methods that have both. The methods disagree on it if two put it in opposite orders, each by more than any stated margin, and it's otherwise too close to tell if one is within that margin. Signs are counted likewise. A percentage is null where the mean size is within the margin. Agreement between methods doesn't show that they're right.", "quantities": [{"quantity": "the residual resistivity, in µΩ·cm", "methods_and_checks": ["The Kubo–Greenwood formula on plane-wave DFT in VASP, with our own extrapolation from an added scattering rate η to none, in three random supercells of about 200 sites, with their atoms at rest after relaxations by a learned potential and then PBEsol. That potential alone chose the place between the sites. The cells' scatter leaves a value unsure by several per cent or more, in all the methods alike, so close members' order is unsure. We didn't calculate whether a crystal would hold so much disorder. We compared about 680 of our results with about 3 defects for each 100 sites, in PBEsol, with the dilute limit by another method and program, which they needn't match exactly. In hosts with ample carriers, about 530 defects with no spin gave a median of 0.99 times that limit, with four fifths between 0.78 and 1.22 times, and all between 0.3 and 2.5. Another 70 weak scatterers, whose limit is under 5 µΩ·cm, gave 0.8 to 2.3 times, and 34 that were run with spin 0.2 to 1.9. In semimetals and other hosts with few carriers, 46 gave 0.1 to 3.3 times. That leaves out the cases that we call unresolved and ten whose guests lay in another place, and no larger amount was compared. The functionals share these errors, so their spread is no bound on them. This method narrowly passed its lab check on crystals. r²SCAN (or PBEsol, for three with moments) was off by a factor of 1.32 on average, where our limit for passing is 1.35, against the measured residual resistivities of 21 crystals with 2 to 26% of vacancies or solutes. It gave 0.6 to 1.3 times the measured value, but 3.5 times for one nitride whose perfect crystal is unstable. It put in the right order all ten pairs that differ only in amount, and whose measured values differ by over 20%. None had interstitials or exchanged atoms, and none was of NiAl, TiN, Ru, Mo, Rh or Ir."], "members": [{"member": "3.0 for each 100 of all its sites", "r²SCAN": 2.3, "PBEsol": 2.3, "LDA": 2.2}, {"member": "6.0 for each 100 of all its sites", "r²SCAN": 4.2, "PBEsol": 4.3, "LDA": 4.3}, {"member": "12.0 for each 100 of all its sites", "r²SCAN": 7.7, "PBEsol": 7.7, "LDA": 7.8}], "agreement": {"margin": 2.0, "all methods": {"on_each_member's_sign": {"agree": 3, "disagree": 0}, "on_each_pair's_order": {"agree": 2, "disagree": 0, "too_close_to_tell": 1}}, "PBEsol against r²SCAN": {"on_each_member's_sign": {"agree": 3, "disagree": 0}, "on_each_pair's_order": {"agree": 2, "disagree": 0, "too_close_to_tell": 1}, "mean_difference": 0.0333, "mean_absolute_difference_as_percent_of_the_mean_size": 0.7, "mean_absolute_difference_in_changes_between_members_as_percent_of_their_mean_size": 1.9}, "LDA against r²SCAN": {"on_each_member's_sign": {"agree": 3, "disagree": 0}, "on_each_pair's_order": {"agree": 2, "disagree": 0, "too_close_to_tell": 1}, "mean_difference": 0.0333, "mean_absolute_difference_as_percent_of_the_mean_size": 2.1, "mean_absolute_difference_in_changes_between_members_as_percent_of_their_mean_size": 3.7}}}]}